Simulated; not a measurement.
{"material": "amorphous Ni₇₃Si₂₇", "nominal_atomic_percent": {"Ni": 73.0, "Si": 27.0}, "how_its_cells_were_made": "The learned potential PET-MAD-S 1.6 cooled 6 melts of about 100 atoms (starting temperature 1600 to 2000 K) at 19 to 180 K/ps, with its pressure corrected to DFT's, to 45% of their starting temperature, and then to 300 K in a few ps. VASP, in r²SCAN at one k-point, with collinear spin from a ferromagnetic start, then relaxed each glass's atoms and volume at 0 K. So fast a quench leaves more disorder than a real glass has, and the composition may really crystallise or unmix.", "cell": "Number 4 of 6. One cell's values scatter about the glass's.", "atoms_in_the_cell": {"Ni": 73, "Si": 27}, "structure": {"method": "A learned potential's quench, relaxed in r²SCAN by VASP.", "cubic_cell_side_angstrom": 10.283, "positions_angstrom": {"Ni": [[0.22, 4.05, 2.46], [8.39, 6.07, 4.99], [1.27, 8.67, 3.87], [1.3, 8.64, 1.35], [3.74, 3.64, 7.02], [1.78, 8.75, 9.13], [3.22, 9.82, 6.98], [3.15, 2.04, 0.96], [5.45, 4.27, 8.67], [0.76, 9.43, 6.3], [2.03, 3.34, 5.45], [0.33, 1.77, 6.31], [0.94, 4.15, 7.41], [5.68, 4.92, 3.68], [7.1, 2.49, 8.31], [8.7, 4.19, 9.01], [5.22, 2.13, 10.0], [10.25, 0.33, 4.35], [4.98, 6.61, 9.57], [8.37, 7.89, 6.59], [6.66, 8.81, 4.7], [8.87, 2.38, 4.56], [4.68, 2.5, 4.82], [1.45, 0.82, 2.46], [7.23, 6.76, 2.94], [6.92, 1.58, 5.73], [3.63, 5.46, 2.34], [3.4, 9.71, 1.89], [7.25, 5.4, 7.19], [4.87, 7.64, 1.85], [2.63, 6.56, 0.02], [8.73, 5.67, 0.81], [9.39, 1.74, 2.25], [0.94, 6.72, 7.94], [9.18, 7.83, 1.59], [9.05, 8.35, 4.09], [6.78, 3.79, 0.43], [10.0, 9.8, 10.12], [5.5, 9.98, 0.75], [6.75, 9.83, 7.02], [7.93, 0.32, 3.51], [8.8, 3.27, 6.8], [2.6, 3.33, 3.07], [8.86, 6.71, 8.78], [0.65, 4.88, 9.78], [3.67, 9.23, 4.25], [1.73, 5.7, 3.98], [7.97, 4.32, 2.78], [8.64, 1.65, 10.01], [3.35, 7.44, 7.98], [8.9, 0.63, 7.78], [4.08, 6.8, 4.46], [6.97, 7.58, 0.49], [1.03, 6.19, 1.74], [7.87, 8.93, 9.0], [1.13, 0.62, 8.36], [2.31, 0.84, 4.96], [5.0, 1.41, 7.45], [3.56, 0.56, 9.24], [4.86, 5.82, 6.83], [0.34, 7.0, 5.5], [7.31, 4.04, 5.12], [2.46, 5.71, 6.31], [6.91, 1.67, 1.49], [4.91, 8.21, 6.27], [0.72, 2.37, 0.43], [10.16, 4.4, 4.98], [4.19, 4.35, 0.29], [5.56, 0.46, 3.31], [7.97, 9.93, 0.92], [5.02, 3.03, 2.23], [5.17, 9.11, 8.64], [2.43, 2.97, 9.06]], "Si": [[9.01, 3.48, 0.88], [2.11, 4.19, 1.03], [6.66, 0.53, 9.23], [9.83, 9.77, 2.33], [3.79, 8.55, 10.25], [3.71, 4.61, 4.7], [0.3, 7.21, 10.14], [5.92, 3.46, 6.66], [1.82, 0.32, 0.28], [3.58, 1.32, 3.1], [2.77, 7.51, 2.67], [5.84, 5.57, 1.49], [9.94, 8.76, 8.09], [6.75, 8.91, 2.44], [8.57, 10.09, 5.68], [0.7, 2.41, 3.96], [9.51, 5.53, 6.93], [2.46, 7.92, 5.83], [6.44, 7.47, 7.83], [7.02, 5.66, 9.5], [6.28, 6.6, 5.19], [10.21, 2.5, 8.54], [9.67, 6.15, 3.24], [5.06, 0.13, 5.57], [6.78, 2.47, 3.57], [2.62, 1.72, 7.09], [3.03, 5.18, 8.54]]}}, "density": {"method": "The volume that VASP's r²SCAN gave after the learned potential's quench.", "known_error": "Against 31 measured amorphous metals it was 3% high on average, and its root-mean-square error in a change was 9%.", "g_per_cm3": 7.7}}